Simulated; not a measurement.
{"formula": "LiBa2PtO6", "space_group": "Fm-3m", "property": "relaxed structure and formation energy", "method": {"name": "r²SCAN", "program": "our DFT code", "known_error": "On oxides and halides in our tests, it missed measured formation enthalpies by 0.07 eV per atom and volumes by 1% on average. Its competing phases and elements may have used any of our builds. Put on one zero, their energies agreed within 0.13 meV per atom in nine of ten, but about one magnetic run in fifty ended in another state."}, "notes": ["A learned potential took the relaxation's first steps, and DFT finished it. No distortion of lower symmetry was looked for, except any that an order of spins or orbitals brings, so the crystal may be unstable against one.", "The values with spin–orbit coupling rest on a further run, with no atom moved and the spins started along c. All the others leave it out. In our tests on six compounds, our DFT code and VASP differed by 0.01 eV per atom on average in the coupling's effect on the formation energy.", "The hull is built from a list of measured and predicted phases of these elements, in the same method. Most of those were relaxed by a learned potential and then loosely by DFT, which in a few left the potential's cell as it was.", "In our tests the cohesive energies of 22 transition metals missed by 0.4 eV per atom on average, and a compound carries its elements' errors in proportion.", "The formation energy is relative to bcc Li, bcc Ba, fcc Pt and O₂ molecules.", "Our list of phases has no other structure of this formula, so none was compared.", "Its gap is called direct or indirect in the zone of the magnetic cell, which is twice as large as the crystal's primitive cell and folds its bands.", "Its two gaps alone don't show whether spin–orbit coupling has inverted the bands.", "The magnetic orders were compared without spin–orbit coupling, which is strong on Pt, and can change which is lowest.", "r²SCAN can choose the wrong magnetic order, or give one to a crystal that really has none."], "caution": "Some of these results are doubtful; see the notes after them.", "values": {"formation_energy_eV_per_atom": -1.806, "energy_above_hull_meV_per_atom": 16, "cohesive_energy_eV_per_atom": 4.64, "band_gap_eV": 0.11, "gap_is_direct": true, "least_direct_gap_eV": 0.11, "density_g_per_cm3": 7.12, "volume_Å3_per_atom": 13.35, "magnetic_order": "antiferromagnetic", "kind_of_order_is_decided_in_this_method": true, "net_moment_μB_per_formula_unit": 0.0, "formation_energy_with_spin_orbit_eV_per_atom": -1.82, "band_gap_with_spin_orbit_eV": 0.21, "dimensions_of_bonding": 3, "is_polar": false, "nearest_neighbours_Å": {"Pt–O": 1.92, "Li–O": 2.13, "Ba–O": 2.87}, "neighbours": {"Li": "6 O at 2.13 Å [LiO₆ octahedron]", "Ba": "12 O at 2.87 Å [BaO₁₂ cuboctahedron]", "Pt": "6 O at 1.92 Å [PtO₆ octahedron]", "O": "1 Pt at 1.92 Å, 1 Li at 2.13 Å and 4 Ba at 2.87 Å"}, "shortest_distances_of_other_pairs_Å": {"Li–Ba": 3.51, "Ba–Pt": 3.51}, "lowest_mixture_of_other_formulas": [{"formula": "BaO2", "space_group": "I4/mmm", "share_of_atoms": 0.45, "formation_energy_eV_per_atom": -2.087, "structure_is_from": "the Materials Project"}, {"formula": "Li2PtO3", "space_group": "C2", "share_of_atoms": 0.3, "formation_energy_eV_per_atom": -1.495, "structure_is_from": "the Materials Project"}, {"formula": "BaPtO3", "space_group": "P6_3cm", "share_of_atoms": 0.25, "formation_energy_eV_per_atom": -1.738, "structure_is_by_analogy": true}], "energy_above_that_mixture_meV_per_atom": 16}, "structure": {"cell": {"a": 8.112}, "sites": [["Li", "4a", 0, 0, 0], ["Ba", "8c", 0.25, 0.25, 0.25], ["Pt", "4b", 0.5, 0.5, 0.5], ["O", "24e", 0.2627, 0, 0]], "relaxed_in": "r²SCAN", "before_relaxation": {"source": "a calculated one from the Alexandria database", "space_group": "Fm-3m", "cell": {"a": 8.233}, "sites": [["Li", "4a", 0, 0, 0], ["Ba", "8c", 0.25, 0.25, 0.25], ["Pt", "4b", 0.5, 0.5, 0.5], ["O", "24e", 0.2614, 0, 0]]}}, "notes_on_the_results": {"notes": ["Through its 6 O, Li shares faces with 8 Ba, and corners with 6 Pt. Through its 12 O, Ba shares faces with 4 Li, 6 Ba and 4 Pt, and corners with 12 Ba. Through its 6 O, Pt shares faces with 8 Ba, and corners with 6 Li.", "In its magnetic order, a distortion strains the crystal by up to 0.3%, which is averaged out in the structure that is given.", "Without a U, the gap in r²SCAN of a compound with moments on an open d shell can be several times too narrow."]}, "run_times": {"relaxation_and_ground_state": ["The learned potential PET-MAD, first guess at the structure, which DFT may not use (10 atoms): 9 s on 4 vCPUs (AMD EPYC).", "Our DFT code, r²SCAN single point, 13 runs: from 7 s (10 atoms, 5×5×5 k-mesh, light settings) to 31 s (20 atoms, 64 k-points, spin-polarised, light settings) on 4 vCPUs (Intel Xeon), summing to 3.1 min.", "Our DFT code, r²SCAN single point (20 atoms, 150 k-points, spin-polarised): 7 s on 16 vCPUs (AMD EPYC).", "Our DFT code, r²SCAN relaxation, 2 runs (spin-polarised): 5 s (10 atoms, 7×7×7 k-mesh, 4 steps) and 9 s (20 atoms, 150 k-points, 5 steps) on 16 vCPUs (AMD EPYC).", "Our DFT code, r²SCAN single point with band energies, 4 runs (20 atoms, spin-polarised): from 6 s (150 k-points, bands at 6 k-points) to 12 s (150 k-points, bands at 79 k-points) on 16 vCPUs, summing to 31 s.", "Our DFT code, r²SCAN+SOC single point with band energies, 2 runs (20 atoms, 75 k-points): 17 s (bands at 12 k-points) and 21 s (with a search for the band edges over many further k-points) on 16 vCPUs.", "Together these used 37 vCPU-minutes."]}}